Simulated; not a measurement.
{"formula": "Ir2ZrIn", "space_group": "I4/mmm", "property": "magnetic ground state among collinear orders", "method": {"name": "r²SCAN", "program": "dft", "known_error": "On metals with no moment on V to Ni or in an f shell in our tests, it told rightly whether a magnet has a net moment or is an antiferromagnet in 4 of 7, gave moments to 7 of 18 that have no magnetic order, and made weak magnets' moments several times too large. Its competing phases and elements may have used any of our builds. Put on one zero, their energies agreed within 0.13 meV per atom in nine of ten, but about one magnetic run in fifty ended in another state."}, "notes": ["The values leave out spin–orbit coupling."], "values": {"magnetic_order": "none", "kind_of_order_is_decided_in_this_method": true, "net_moment_μB_per_formula_unit": 0.0}, "structure": {"cell": {"a": 4.329, "c": 7.295}, "sites": [["Ir", "4d", 0, 0.5, 0.25], ["Zr", "2a", 0, 0, 0], ["In", "2b", 0, 0, 0.5]], "relaxed_in": "r²SCAN", "starting_structure": "a calculated one from the Alexandria database"}, "ground_state": {"method": "r²SCAN", "program": "dft", "energy_above_hull_meV_per_atom": 0}, "notes_on_the_results": {"notes": ["The crystal's relaxation began in space group Fm-3m with 4 atoms in the primitive cell, and didn't keep that symmetry.", "No lower state came from starting with parallel spins."]}}